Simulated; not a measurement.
{"formula": "NaCa4F10", "space_group": "C2/m", "property": "orbital make-up of the electronic states", "method": {"name": "r²SCAN, with Löwdin's projections of the states", "program": "our DFT code", "known_error": "In our tests on 61 crystals, our DFT code and VASP agreed within 0.05 eV on a centre and 1 point on a share nine times in ten, but another choice of orbitals often changes a share by 10 to 60% of itself, and typically moves a centre by 0.1 eV, or by 0.3 for an early metal's d and 0.7 for a metal's p."}, "notes": ["Our DFT code projects the states on free atoms' orbitals, made orthogonal by Löwdin's method, and our own script averages over energy, so counts and shares are approximate.", "A shell's centre is the mean energy of the middle 80% of its filled states, over all its element's atoms, and its marks are the means around their 10% and 90% points. Its count includes its share of the bonds, so a formally empty shell has one too.", "What a shell has below the lowest energy that is counted, as in the 2s bands of N, O and F, is left out, so its count can be short.", "Energies are from the valence-band top, and states are counted down to −12 eV. A shell may have gaps between its marks, so its centre is a mean and needn't be a level. Weight in a distant band can pull a mark far out, and the centre too.", "The shares of the highest filled and the lowest empty state are means over any states that are degenerate with them. Those within 0.3 eV can differ, since a flatter band nearby can outweigh that state.", "The rest of the states lies in shells that aren't named, such as most elements' outer s, or in no orbital, as between the atoms. Most metals' empty p shells aren't projected on, so their neighbours' counts and shares take in part of that weight.", "The empty d shell of Ca is projected on for the shares, and not for the counts.", "The d shell of Ca is wide enough to take in part of the neighbours' states, so its weight in the filled states can be too high.", "The remaining notes are on the crystal's structure and ground state.", "Where the moments lie on non-metals, the gap in r²SCAN can be far narrower than a hybrid functional's.", "r²SCAN can choose the wrong magnetic order, or give one to a crystal that really has none."], "caution": "The crystal's structure or ground state is in some doubt; see the notes after the results.", "structure": {"cell": {"a": 6.575, "b": 3.911, "c": 15.519, "beta": 94.65}, "sites": [["Na", "2a", 0, 0, 0], ["Ca", "4i", 0.1844, 0, 0.6014], ["Ca", "4i", 0.4464, 0, 0.1961], ["F", "4i", 0.1021, 0, 0.146], ["F", "4i", 0.1595, 0, 0.4493], ["F", "4i", 0.2093, 0, 0.753], ["F", "4i", 0.3825, 0, 0.0399], ["F", "4i", 0.4717, 0, 0.3479]], "relaxed_in": "r²SCAN", "starting_structure": "a calculated one from the Alexandria database"}, "values": {"filled_shells": {"F 2p": {"electrons_per_atom": 5.7, "centre_eV": -1.27, "lower_mark_eV": -2.3, "upper_mark_eV": -0.4}}, "shares_within_0.3_eV_of_the_valence_band_top_percent": {"F 2p": 98, "Ca 3d": 1, "the rest": 1}, "shares_within_0.3_eV_of_the_conduction_band_bottom_percent": {"F 2p": 98, "Ca 3d": 1, "the rest": 1}, "shares_of_the_highest_filled_state_percent": {"F 2p": 99}, "shares_of_the_lowest_empty_state_percent": {"F 2p": 98, "Ca 3d": 1, "the rest": 2}, "other_spins_edge_below_the_valence_band_top_eV": 0.06, "other_spins_edge_above_the_conduction_band_bottom_eV": 6.63, "top_and_bottom_have_opposite_spins": false}, "ground_state": {"method": "r²SCAN", "program": "our DFT code", "energy_above_hull_meV_per_atom": 20, "magnetic_order": "ferromagnetic", "kind_of_order_is_decided_in_this_method": false}, "notes_on_the_results": {"notes": ["The remaining notes are on the crystal's structure and ground state.", "The crystal's relaxation began in space group R-3m with 15 atoms in the primitive cell, and didn't keep that symmetry.", "The magnetic order is undecided, since the lowest states are too close to rank with confidence.", "The gap depends on the order: in r²SCAN and on the same k-points, another state, with opposed spins and no net moment, has a gap that is 0.09 eV wider."]}, "run_times": {"this_property": ["Our DFT code, r²SCAN single point with density of states, 2 runs (30 atoms, 84 k-points, 504-point k-mesh for the density of states, spin-polarised): 2.8 to 3.1 min each on 16 vCPUs (Intel Xeon).", "Of these, the runs added for the analysis of the shells (methods run: r²SCAN) used 45 vCPU-minutes.", "Of these, the runs added for the analysis of the band edges (methods run: r²SCAN) used 50 vCPU-minutes.", "A calculation may also rest on runs that weren't added for it."]}}